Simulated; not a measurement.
{"what": "The passage of one Na atom through monolayer 1H-WS₂ with a vacancy of one W and three of its S neighbours (cut from the upper face).", "series": ["Metals through monolayer 1H-WS₂ with a vacancy of one W and three of its S neighbours (cut from the upper face) (the metal changes)", "Na through openings in monolayer 1H-WS₂ (the opening changes)"], "method": "Plane-wave PAW DFT in our DFT code, with a smooth cutoff about 330 eV, Gaussian smearing of 0.01 eV, a dipole correction and a search for lower electronic states at each minimum and top. Structures, and every value that names no other method, are from r²SCAN+rVV10 on Γ alone, at its own lattice constant. The values of HSE06+rVV10, rev-vdW-DF2, RPBE are single points at those structures, and not their own minima or saddles. HSE06's rVV10 has our DFT code's own fitted damping. RPBE has no dispersion. Each value under energies includes the change that r²SCAN+rVV10 gave on a Γ-centred 3×3 k-mesh. The periodic cell is neutral, with one guest, and the sheet free-standing, with no substrate, metal film or field. Energies are static, with no zero-point or thermal terms, and with collinear spin and no spin–orbit coupling.", "search": "The learned potential PET-MAD-S 1.6 proposed the structures: it dropped the atom on up to ten spots of each face (or of one, where they're alike) and put it at 16 random places in the sheet, all within 2.4 Å of the defect's middle, and relaxed 12 ways through, of which 1 had its minima relaxed in DFT. The minima and tops given here were then relaxed in r²SCAN+rVV10, with every atom free and the cell fixed, the tops by a climbing elastic band. The atom was also dropped into the widest channel in r²SCAN+rVV10 itself. The path is the lowest over all those hops, which may be joined through copies by symmetry. Hops that looked far lower than the highest weren't climbed. No path was tried on which the atom stays behind in place of one of the sheet's, so a lower route may exist.", "lab_check": "The barriers are unchecked, as we found no measured one for a metal's passage through a known opening. Against related measurements, mostly on supported sheets or bulk crystals, r²SCAN+rVV10 missed two of our marks. Taking a top under the free atom's energy plus 0.3 eV as passable, it gave 4 of 5 reported outcomes (3 of them inferred with DFT's help), but not the only one that was blocked, Au at bilayer silica. For K on graphene it gave a binding 46% (0.46 eV) stronger, and a height just over 7% lower, than those on graphite, against marks of 25% and 7%. It met our marks on 6 bond lengths in graphene's holes (1.2% off on average; 4 are EXAFS fits of N-doped carbon powders) and on adatoms' sites and magnetism (5 of 6 right, but not Co's site).", "known_errors": "The search can miss a lower path or minimum. A second one, with other random starts and twice the effort, moved 5 of 58 random cases' barriers by over 0.1 eV: one down by 0.4 eV (53%), and four up by 8 to 14%. Another learned potential led DFT to a barrier over 0.1 eV lower in 2 of 27 (by 4 to 5%), and to such a deeper minimum in 1 of 28 (by 7% of its binding). Cells about twice as large moved 10 barriers by 0.05 eV on average (1.5% of their mean, but 45% of the smallest), and their binding energies by up to 7%, though the cases that depend most on the k-mesh weren't among them. In 4 cases VASP, on the same structures, differed by up to 0.02 eV in the barrier (at most 8%) and up to 0.13 eV in the binding energy (29% of that one).", "definitions": "A minimum counts if the guest has pulled none of the sheet's atoms from its place and lies within 3.2 Å of the defect's axis, or else only where no other was found. A landing is the lowest such one that an atom dropped from that side relaxed into, which can lie within the sheet, or at which the proposed paths stopped at over 2.1 Å from the middle on that side, if the way from there has the same top. A barrier is the path's top over that landing, so it leaves out the energy to get away again afterwards. The binding energy is the free atom's and the empty sheet's, less that of the deepest minimum that counts, which needn't lie on the path. A height is over the sheet's middle plane, as that lies about the atom. The solid metal is bcc Na.", "empty_sheet": {"cell": "W26S51", "unstrained_lattice_constant_A": 3.17, "faces_are_alike": false, "widest_straight_channel_radius_to_the_nuclei_A": 1.7, "cell_moment_muB": {"r²SCAN+rVV10": 0.0, "HSE06+rVV10": 0.0, "rev-vdW-DF2": 0.0, "RPBE": 0.0}, "highest_filled_and_lowest_empty_level_from_the_upper_vacuum_eV": {"r²SCAN+rVV10": [-5.67, -4.69], "HSE06+rVV10": [-5.92, -4.55]}, "about": "This is the lowest form that was found from starts near the plain cut. One whose atoms have hopped to other sites could be lower.", "largest_move_as_the_opening_relaxed_A": 2.45, "rebuilt": "Its lowest form that was found, which is used here, has moved one S from a height of -1.6 to 0.8 Å."}, "free_atom_moment_muB": {"r²SCAN+rVV10": 1.0, "HSE06+rVV10": 1.0, "rev-vdW-DF2": 1.0, "RPBE": 1.0}, "energies": {"barrier_from_above_eV": {"r²SCAN+rVV10": 1.7, "HSE06+rVV10": 1.66, "rev-vdW-DF2": 1.69, "RPBE": 1.7}, "barrier_from_below_eV": {"r²SCAN+rVV10": 1.71, "HSE06+rVV10": 1.66, "rev-vdW-DF2": 1.7, "RPBE": 1.7}, "binding_energy_eV": {"r²SCAN+rVV10": 2.44, "HSE06+rVV10": 2.38, "rev-vdW-DF2": 2.19, "RPBE": 1.97}, "top_over_the_free_atom_eV": {"r²SCAN+rVV10": -0.73, "HSE06+rVV10": -0.72, "rev-vdW-DF2": -0.49, "RPBE": -0.26}, "deepest_minimum_over_the_solid_metal_eV": {"r²SCAN+rVV10": -1.31}, "top_over_the_solid_metal_eV": {"r²SCAN+rVV10": 0.4}, "deepest_minimum_over_an_adatom_on_the_perfect_sheet_eV": {"r²SCAN+rVV10": -1.4, "HSE06+rVV10": -1.42, "rev-vdW-DF2": -1.43, "RPBE": -1.56}, "top_over_an_adatom_on_the_perfect_sheet_eV": {"r²SCAN+rVV10": 0.31, "HSE06+rVV10": 0.24, "rev-vdW-DF2": 0.26, "RPBE": 0.15}}, "agreement": {"barrier_from_above": "The 4 functionals span 0.04 eV (2% of r²SCAN+rVV10's value), and agree on the sign.", "binding_energy": "The 4 functionals span 0.47 eV (19% of r²SCAN+rVV10's value), and agree on the sign.", "top_over_the_free_atom": "The 4 functionals span 0.47 eV (64% of r²SCAN+rVV10's value), and agree on the sign."}, "rates": {"about": "log₁₀ of the passages a second of an atom at the upper landing, by Arrhenius's law with an assumed, and not calculated, attempt frequency of 10¹³ per second. It leaves out getting away on the far side, and the atom's leaving by easier ways.", "at_100_C": {"r²SCAN+rVV10": -10.0, "HSE06+rVV10": -9.4, "rev-vdW-DF2": -9.8, "RPBE": -10.0, "spread_in_decades": 0.5}, "at_400_C": {"r²SCAN+rVV10": 0.3, "HSE06+rVV10": 0.6, "rev-vdW-DF2": 0.3, "RPBE": 0.3, "spread_in_decades": 0.3}}, "landing_from_above": {"height_A": 2.51, "nearest_neighbours_A": {"S": [2.94], "W": [3.27, 3.3]}, "guest_hirshfeld_moment_muB": 0.01, "guest_bader_charge_e": 0.89, "largest_move_of_a_sheet_atom_A": 0.39, "cell_moment_muB": {"r²SCAN+rVV10": 1.0, "HSE06+rVV10": 1.0, "rev-vdW-DF2": 1.0, "RPBE": 1.0}, "highest_filled_and_lowest_empty_level_from_the_upper_vacuum_eV": {"r²SCAN+rVV10": [-4.82, -4.47], "HSE06+rVV10": [-5.1, -4.36]}}, "landing_from_below": {"height_A": -2.82, "nearest_neighbours_A": {"S": [2.86, 2.87], "W": [3.35, 3.36]}, "guest_hirshfeld_moment_muB": 0.01, "guest_bader_charge_e": 0.89, "largest_move_of_a_sheet_atom_A": 0.34, "cell_moment_muB": {"r²SCAN+rVV10": 1.0, "HSE06+rVV10": 1.0, "rev-vdW-DF2": 1.0, "RPBE": 1.0}, "highest_filled_and_lowest_empty_level_from_the_upper_vacuum_eV": {"r²SCAN+rVV10": [-5.27, -4.96], "HSE06+rVV10": [-5.52, -4.83]}}, "top_of_the_path": {"height_A": -0.5, "nearest_neighbours_A": {"S": [2.47, 2.5, 2.52], "W": [3.06, 3.13, 3.22, 3.37, 3.44]}, "guest_hirshfeld_moment_muB": 0.01, "guest_bader_charge_e": 0.81, "largest_move_of_a_sheet_atom_A": 0.82, "cell_moment_muB": {"r²SCAN+rVV10": 1.0, "HSE06+rVV10": 1.0, "rev-vdW-DF2": 1.0, "RPBE": 1.0}, "highest_filled_and_lowest_empty_level_from_the_upper_vacuum_eV": {"r²SCAN+rVV10": [-5.48, -5.2], "HSE06+rVV10": [-5.72, -5.08]}, "energy_of_bending_the_sheet_alone_eV": 1.45}, "path": {"about": "From above to below, in r²SCAN+rVV10, without the finer mesh. Energies count from the landing from above, and the images' include the smearing's entropy.", "steps": [{"minimum_eV": 0.0, "height_A": 2.51, "nearest_neighbours_A": {"S": [2.94], "W": [3.27, 3.3]}}, {"hop": "climbed", "top_eV": 1.66, "images_height_A": [2.51, 2.31, 1.65, 1.09, 0.21, -0.5, -1.41, -2.28, -2.82], "images_eV": [0.0, 0.1, 0.36, 0.65, 1.33, 1.66, 1.23, 0.32, 0.0], "images_cell_moment_muB": [1.0, 1.0, 1.0, 1.0, 1.0, 1.0, 1.0, 1.0, 1.0]}, {"minimum_eV": 0.0, "height_A": -2.82, "nearest_neighbours_A": {"S": [2.86, 2.87], "W": [3.35, 3.36]}}], "crosses_this_far_from_the_axis_A": 0.2}, "structures": {"about": "Cartesian positions in Å, from r²SCAN+rVV10, of the guest and of 24 of the sheet's atoms about its way.", "cell": [[14.265, 8.236, 0.0], [-14.265, 8.236, 0.0], [0.0, 0.0, 17.0]], "empty": ["W 3.17 0.02 -0.01", "S 4.71 -0.87 1.56", "S 4.72 -0.92 -1.58", "S -2.96 1.71 1.44", "S -3.17 1.83 -1.69", "S 1.16 -0.67 0.84", "W -1.57 2.78 -0.19", "S 0.06 1.61 -1.25", "S -1.55 4.51 1.47", "W 1.62 2.80 -0.10", "S 3.09 1.85 1.53", "S 3.17 1.78 -1.62", "S 1.56 4.56 1.51", "W -1.62 -2.80 -0.10", "S -0.05 -3.60 1.53", "S 0.05 -3.64 -1.62", "W 1.57 -2.75 -0.01", "S 3.10 -3.64 1.56", "S 3.16 -3.63 -1.58", "S -3.17 -3.63 1.51", "S -3.15 -3.70 -1.64", "S -4.68 -0.91 1.47", "W -3.19 -0.04 -0.19", "S -1.36 -0.86 -1.25"], "landing_from_above": ["Na -1.38 -0.81 2.44", "W 3.15 0.01 0.02", "S 4.71 -0.87 1.58", "S 4.71 -0.93 -1.55", "S -2.92 1.65 1.42", "S -3.14 1.82 -1.68", "S 1.19 -0.70 1.01", "W -1.52 2.78 -0.17", "S 0.07 1.50 -1.15", "S -1.54 4.52 1.49", "W 1.61 2.79 -0.07", "S 3.09 1.85 1.55", "S 3.16 1.76 -1.60", "S 1.56 4.57 1.53", "W -1.68 -2.72 -0.19", "S -0.10 -3.52 1.48", "S 0.08 -3.58 -1.61", "W 1.63 -2.71 0.01", "S 3.12 -3.65 1.58", "S 3.19 -3.61 -1.57", "S -3.19 -3.60 1.47", "S -3.20 -3.72 -1.68", "S -4.67 -0.95 1.45", "W -3.17 -0.11 -0.24", "S -1.50 -0.93 -1.61"], "landing_from_below": ["Na 1.17 -0.69 -2.61", "W 3.15 -0.06 0.03", "S 4.73 -0.88 1.58", "S 4.72 -0.95 -1.56", "S -2.97 1.71 1.44", "S -3.18 1.83 -1.70", "S 1.25 -0.72 1.16", "W -1.57 2.77 -0.19", "S 0.06 1.62 -1.32", "S -1.54 4.51 1.47", "W 1.58 2.80 -0.11", "S 3.06 1.85 1.52", "S 3.13 1.72 -1.59", "S 1.54 4.57 1.51", "W -1.65 -2.76 -0.12", "S -0.08 -3.56 1.51", "S 0.09 -3.57 -1.59", "W 1.64 -2.69 0.04", "S 3.14 -3.66 1.58", "S 3.19 -3.61 -1.56", "S -3.18 -3.62 1.50", "S -3.17 -3.70 -1.65", "S -4.67 -0.92 1.46", "W -3.18 -0.03 -0.19", "S -1.39 -0.88 -1.37"], "top_of_the_path": ["Na 0.17 -0.20 -0.48", "W 3.24 -0.11 0.16", "S 4.82 -0.90 1.70", "S 4.73 -0.99 -1.47", "S -2.84 1.62 1.29", "S -3.16 1.81 -1.75", "S 1.52 -0.88 1.55", "W -1.50 2.88 -0.30", "S 0.03 1.93 -1.71", "S -1.51 4.52 1.43", "W 1.53 2.87 -0.19", "S 2.99 1.88 1.52", "S 3.13 1.65 -1.54", "S 1.51 4.58 1.47", "W -1.78 -2.75 -0.24", "S -0.17 -3.48 1.48", "S 0.15 -3.48 -1.53", "W 1.75 -2.74 0.20", "S 3.23 -3.73 1.71", "S 3.22 -3.59 -1.46", "S -3.22 -3.58 1.45", "S -3.26 -3.77 -1.72", "S -4.68 -0.96 1.41", "W -3.26 -0.16 -0.32", "S -1.75 -1.05 -1.84"]}, "run_times": ["relaxation with r²SCAN+rVV10 in our DFT code (3 atoms): 5 s on 8 vCPUs (AMD EPYC).", "starting structures, relaxed by the learned potential PET-MAD-S 1.6 (77 atoms): 60 s on 4 vCPUs (AMD EPYC).", "r²SCAN+rVV10 relaxations in our DFT code, with searches for lower electronic states, 33 runs (77 to 78 atoms): 67 to 878 s each on 16 vCPUs (AMD EPYC, AMD EPYC 9755, Intel Xeon).", "a search for resting places and paths, by the learned potential PET-MAD-S 1.6 (78 atoms): 464 s on 8 vCPUs (Intel Xeon).", "r²SCAN+rVV10 climbing elastic band in our DFT code, with a search for lower electronic states at its top (78 atoms): 1,207 s on 16 vCPUs (AMD EPYC).", "single points in our DFT code, with searches for lower electronic states, by r²SCAN+rVV10, rev-vdW-DF2, RPBE, 5 runs (1 to 78 atoms): 23 to 1,049 s each on 16 vCPUs (AMD EPYC, Intel Xeon).", "HSE06+rVV10 single point in our DFT code, started from r²SCAN+rVV10's, with searches for lower electronic states, 3 runs (78 atoms): 33 to 57 s each on one H100.", "single points in our DFT code, with searches for lower electronic states, by r²SCAN+rVV10 (77 atoms): 430 s on 16 vCPUs (Intel Xeon).", "HSE06+rVV10 single point in our DFT code, started from r²SCAN+rVV10's, with searches for lower electronic states, 2 runs (1 to 77 atoms): 13 to 36 s each on one H200.", "r²SCAN+rVV10 relaxation of the solid metal in our DFT code (1 atoms): 6 s on 8 vCPUs (AMD EPYC)."]}